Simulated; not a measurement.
{"formula": "Ag2SO4", "space_group": "I-42m", "property": "Pockels effect", "method": {"name": "r²SCAN perturbation theory for χ⁽²⁾, the Raman tensors, the Born charges and the vibrations at Γ, in a clamped cell at 0 K and at low optical frequency", "program": "The DFT code, with our own scripts for combining those by Veithen, Gonze and Ghosez's formula", "known_error": "In our tests on three crystals whose gaps in r²SCAN are under 1.5 eV, CdSe's r was 0.9 times the measured one, GaAs's 1.4 times, and CuCl's had the wrong sign."}, "notes": ["r is in Voigt's notation, with x, y and z along a, b and c. Symmetry gives the entries that aren't listed, and all change sign in the inverted crystal.", "Each largest value is over all polarisations of the light and directions of the field. The field's sense, which isn't given, is the one that makes r positive, and its parts' signs follow that.", "A field E changes the refractive index n by −n³rE/2.", "A direction in square brackets is a lattice vector's.", "The remaining notes are on the crystal's structure and ground state.", "r²SCAN puts Cu's and Ag's filled d levels too high, so such a compound's gap is typically 0.8 to 1.5 eV too narrow, and can close."], "caution": "The crystal's structure or ground state is in some doubt; see the notes after the results.", "structure": {"cell": {"a": 5.953, "c": 5.959}, "sites": [["Ag", "4d", 0, 0.5, 0.25], ["S", "2a", 0, 0, 0], ["O", "8i", 0.1459, 0.1459, 0.141]], "relaxed_in": "r²SCAN", "starting_structure": "a calculated one from the Alexandria database"}, "values": {"largest_r_pm_per_V": 3.2, "largest_n3r_pm_per_V": 17.5, "largest_n3r_over_the_permittivity_along_the_field_pm_per_V": 1.01, "of_the_largest_r": {"light_polarised": "along [110]", "field": "along c", "electrons_part_pm_per_V": 0.22, "ions_part_pm_per_V": 2.98, "clamped_permittivity_along_the_field": 18.3, "vibrations_that_give_most": [{"frequency_cm-1": 48, "part_pm_per_V": 2.69, "kinetic_energy": "49% on O, 31% on Ag and 20% on S"}]}, "of_the_largest_n3r_over_the_permittivity": {"light_polarised": "at θ = 83° from z and φ = 45° from x", "field": "at θ = 45° from z and φ = 45° from x", "refractive_index": 1.762, "r_pm_per_V": 2.31, "electrons_part_pm_per_V": 0.19, "ions_part_pm_per_V": 2.12, "clamped_permittivity_along_the_field": 12.5, "vibrations_that_give_most": [{"frequency_cm-1": 48, "part_pm_per_V": 1.89, "kinetic_energy": "49% on O, 31% on Ag and 20% on S"}]}, "r_pm_per_V": {"r63": -3.2, "r41": -0.39}, "electrons_parts_pm_per_V": {"r63": -0.22, "r41": -0.22}, "ions_parts_pm_per_V": {"r63": -2.98, "r41": -0.17}, "refractive_indices_for_light_polarised": {"across c": 1.761, "along c": 1.779}}, "measured": ["Measured on Ag2SO4 (Fddd): refractive index 1.758."], "ground_state": {"method": "r²SCAN", "program": "dft", "energy_above_hull_meV_per_atom": 26, "magnetic_order": "none"}, "notes_on_the_results": {"notes": ["The electrons' response keeps r²SCAN's own gap, which is about 1.4 eV on its k-mesh, though a mesh can miss the band edges. The cell is clamped, as above its acoustic resonances, so the part that a piezoelectric strain adds is left out.", "An assumed error of 0.06 eV/Å² in the force constants could change the largest r by about 0.75 pm/V.", "The product n³r is largest for about the same light and field as r.", "An assumed error of 0.06 eV/Å² in the force constants could change the r in the largest n³r over the permittivity by about 0.54 pm/V.", "The remaining notes are on the crystal's structure and ground state.", "The crystal lies 26 meV per atom above another structure of this formula, one from the Materials Project in space group Fddd."]}, "run_times": {"this_property": ["r²SCAN DFPT Raman tensors and χ⁽²⁾ with their ground state (7 atoms, 5×5×5 k-mesh, further k-points of its own for the field's response): 25 s on 16 vCPUs (AMD EPYC).", "r²SCAN DFPT Γ-point phonons, permittivity and Born charges with their ground state (7 atoms, 192 k-points, further k-points of its own for the field's response): 25 s on 16 vCPUs (Intel Xeon).", "Together these used 13 vCPU-minutes."]}}